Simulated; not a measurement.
{"formula": "PdH", "space_group": "Fm-3m", "property": "relaxed structure and ground state", "method": {"name": "SCAN", "program": "VASP 6.6.1", "in_general": "The crystal is relaxed with density functional theory in VASP, a plane-wave PAW code, using SCAN, a meta-GGA functional, with spin. DFT starts from a learned potential's guess (PET-MAD or PET-OMat) where that lies near the starting structure, and from the starting structure too where the guess goes far. A few collinear magnetic orders are tried wherever a moment survives, and the relaxation keeps the starting symmetry unless such an order lowers it. All this is at 0 K, for perfectly ordered crystals, without zero-point energy, spin–orbit coupling, a Hubbard U or long-range dispersion forces. VASP gives the energies, forces and stresses, and our own optimiser moves the atoms and the cell, with the stress corrected for the finite cutoff."}, "values": {"volume_Å3_per_atom": 8.53, "density_g_per_cm3": 10.45, "formation_energy_eV_per_atom": -0.066, "band_gap_eV": 0.0, "magnetic_order": "none"}, "structure": {"cell": {"a": 4.087}, "sites": [["Pd", "4a", 0, 0, 0], ["H", "4b", 0.5, 0.5, 0.5]], "relaxed_in": "SCAN", "starting_structure": "a measured one from the Crystallography Open Database", "before_relaxation": {"space_group": "Fm-3m", "cell": {"a": 4.085}, "sites": [["Pd", "4a", 0, 0, 0], ["H", "4b", 0.5, 0.5, 0.5]]}}, "measured": ["Measured at an unlisted temperature: a = 4.085 Å (Schirber and Morosin, Physical Review B 12, 117, 1975; COD 1539199). The relaxed volume is 0.1% larger."], "notes_on_the_results": {"notes": ["Relaxed PdH: space group Fm-3m, 2 atoms in the primitive cell, 8.53 Å³ per atom, 10.45 g/cm³", "Neighbours: Pd has 6 H at 2.04 Å and 12 Pd at 2.89 Å [PdH₆ octahedron]. H has 6 Pd at 2.04 Å.", "Formation energy: −0.066 eV per atom, from fcc Pd (space group Fm-3m, ferromagnetic in SCAN, unlike the real metal) and H₂ molecules.", "Magnetism: no moments. No lower state came from starting with parallel spins. The first, coarse run had moments, which died in the relaxation.", "Band gap (SCAN): none, so it is a metal. The density of states at the Fermi level, averaged over about 0.1 eV, is 0.23 per eV per atom."]}, "run_times": {"this_calculation": ["VASP, SCAN single point, 3 runs (2 atoms, light settings): from 12 s (13×13×13 k-mesh) to 25 s (13×13×13 k-mesh, spin-polarised) on 4 vCPUs (Intel Xeon), summing to 54 s.", "The learned potential PET-OMat, finite-difference Hessian to precondition DFT's relaxation, 3 runs (2 atoms): 7 to 12 s each on 4 vCPUs (Intel Xeon), summing to 29 s.", "VASP, SCAN relaxation, 3 runs (2 atoms, 3 steps): from 64 s (18×18×18 k-mesh) to 89 s (14×14×14 k-mesh, spin-polarised) on 4 vCPUs (Intel Xeon), summing to 4.0 min.", "VASP, SCAN single point with band energies (2 atoms, 14×14×14 k-mesh, bands at 199 k-points): 36 s on 4 vCPUs (Intel Xeon).", "Together these used 24 vCPU-minutes."]}}